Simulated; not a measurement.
{"formula": "SrCu2Te2", "space_group": "P-3m1", "property": "phonon spectrum", "method": {"name": "harmonic phonons by finite displacements in r²SCAN+rVV10", "program": "Our DFT code for the forces and phonopy 4.13 for the interpolation, with our own scripts for the force constants and sums", "known_error": "In our tests of r²SCAN, 11 of 136 crystals with a measured structure had an imaginary mode, and in 7 crystals whose lowest mode was at 20i to 73i cm⁻¹, VASP's lay within 9 cm⁻¹ of it."}, "notes": ["The force constants are from frozen waves at 4 distinct wavevectors, on a superlattice that is at least 8 Å across.", "The LO–TO splitting is from Born charges and ε∞ found by perturbation theory in our DFT code with r²SCAN.", "The optical frequencies at Γ are without the shift of the longitudinal modes.", "The zone's boundary is listed only where a wave doubles the cell.", "The dispersion's lines are in the reciprocal axes of the conventional cell, and run from Γ up to the wave that doubles the primitive cell. A point with * is interpolated, which is least sure for the lowest branches, and can make a real mode imaginary. At ζ = 0 the longitudinal modes have their shift for that direction. On a superlattice under 10 Å across, a low mode with * can be off by half or more, as one was in our test of HfVGe.", "A negative frequency is an imaginary one.", "The values leave out spin–orbit coupling.", "The remaining notes are on the crystal's structure and ground state.", "r²SCAN+rVV10 puts Cu's and Ag's filled d levels too high, so such a compound's gap is typically 0.6 to 1.1 eV too narrow, and can close.", "With spin–orbit coupling a gap in r²SCAN+rVV10 is usually too narrow, so it needn't be nearer the real one than the gap without."], "caution": "Some of these results are doubtful; see the notes after them.", "values": {"has_imaginary_modes": true, "most_imaginary_frequency_cm-1": -23, "most_imaginary_at": "A", "highest_frequency_cm-1": 180, "optical_frequencies_at_gamma_cm-1": [36, 36, 68, 104, 104, 110, 141, 146, 146, 146, 150, 150], "highest_longitudinal_frequency_at_gamma_cm-1": 173, "frequencies_at_zone_boundary_cm-1": {"A": [-23, -23, 50, 50, 67, 68, 102, 102, 102, 127, 142, 142, 154, 154, 180], "M": [36, 41, 60, 61, 91, 98, 101, 108, 129, 130, 148, 149, 154, 156, 158], "L": [38, 44, 53, 57, 87, 96, 108, 109, 129, 136, 143, 143, 153, 154, 159]}, "dispersion_cm-1": {"(ζ, 0, 0)": {"ζ = 0": [0, 0, 0, 36, 36, 68, 104, 105, 110, 141, 146, 146, 150, 150, 167], "ζ = 1/8*": [15, 17, 39, 40, 51, 68, 104, 106, 111, 139, 142, 146, 152, 154, 166], "ζ = 1/4*": [28, 36, 50, 55, 67, 86, 105, 106, 117, 127, 145, 146, 156, 157, 164], "ζ = 3/8*": [34, 46, 54, 58, 81, 101, 107, 110, 116, 127, 147, 147, 156, 158, 160], "ζ = 1/2": [36, 41, 60, 61, 91, 98, 101, 108, 129, 130, 148, 149, 154, 156, 158]}, "(ζ, ζ, 0)": {"ζ = 0": [0, 0, 0, 36, 36, 68, 104, 105, 110, 141, 146, 146, 150, 150, 167], "ζ = 1/6*": [33, 44, 54, 57, 67, 92, 103, 109, 118, 126, 144, 149, 152, 158, 163], "ζ = 1/4*": [43, 43, 62, 63, 90, 99, 100, 114, 125, 134, 138, 148, 151, 159, 161], "ζ = 1/3*": [42, 42, 58, 71, 98, 98, 111, 117, 117, 137, 137, 148, 148, 160, 162], "ζ = 1/2": [36, 41, 60, 61, 91, 98, 101, 108, 129, 130, 148, 149, 154, 156, 158]}, "(0, 0, ζ)": {"ζ = 0": [0, 0, 0, 36, 36, 68, 104, 104, 117, 141, 146, 146, 150, 150, 173], "ζ = 1/8*": [-11, -11, 21, 39, 39, 68, 104, 104, 116, 138, 145, 145, 151, 151, 175], "ζ = 1/4*": [-18, -18, 42, 44, 44, 68, 103, 103, 113, 133, 144, 144, 153, 153, 177], "ζ = 3/8*": [-21, -21, 49, 49, 59, 68, 102, 102, 106, 128, 143, 143, 154, 154, 179], "ζ = 1/2": [-23, -23, 50, 50, 67, 68, 102, 102, 102, 127, 142, 142, 154, 154, 180]}}, "density_of_states": {"bin_width_cm-1": 10, "percent_of_modes": [0, 1, 1, 4, 10, 8, 4, 2, 3, 6, 10, 7, 7, 5, 11, 16, 4, 0], "percent_imaginary": 0.3}, "mean_frequency_cm-1": null, "zero_point_energy_meV_per_atom": null, "vibrational_entropy_J_per_K_mol_atoms": null, "isochoric_heat_capacity_J_per_K_mol_atoms": null}, "structure": {"cell": {"a": 4.41, "c": 7.433}, "sites": [["Sr", "1a", 0, 0, 0], ["Cu", "2d", "1/3", "2/3", 0.3614], ["Te", "2d", "1/3", "2/3", 0.7246]], "relaxed_in": "r²SCAN+rVV10", "starting_structure": "a calculated one from the Alexandria database"}, "ground_state": {"method": "r²SCAN+rVV10", "program": "our DFT code", "energy_above_hull_meV_per_atom": 98, "magnetic_order": "none"}, "notes_on_the_results": {"notes": ["There are imaginary modes at 1 of the 4 wavevectors that were calculated. The lowest calculated mode is 23i cm⁻¹ at A. It has 52% of its kinetic energy on Te, 34% on Cu and 14% on Sr, and moves the atoms mostly perpendicular to c. Cu moves furthest. So the crystal would probably distort at 0 K, unless zero-point motion prevents it. Heat can make such a structure stable, which harmonic phonons can't show.", "The sums over the modes don't count as values, since they need every mode to be real. With every imaginary mode, which is 0.3% of all, taken as a real one of the same size, the sums over the zone give a mean frequency of 105 cm⁻¹, a zero-point energy of 19.6 meV per atom, and at 298 K an entropy of 44.9 and a heat capacity of 24.3 J/(K·mol of atoms).", "The remaining notes are on the crystal's structure and ground state.", "Another structure of this formula, one built by analogy in space group Pnma, lies 39 meV per atom below the crystal."]}, "run_times": {"this_property": ["Our DFT code, r²SCAN+rVV10 single point, 7 runs (5 atoms, 288 k-points): 8 to 37 s each on 4 vCPUs, summing to 2.7 min.", "Our DFT code, r²SCAN+rVV10 single point, 16 runs (10 atoms, 144 k-points): 10 to 26 s each on 16 vCPUs, summing to 4.4 min.", "Our DFT code, r²SCAN DFPT permittivity and Born charges with their ground state (5 atoms, 240 k-points, 756-point k-mesh for the density and further k-points of its own for the field's response): 26 s on 16 vCPUs (AMD EPYC).", "phonopy, phonon spectrum and thermal properties from given force constants (5 atoms): 2 s on 4 vCPUs (Intel Xeon).", "phonopy, phonon density of states from given force constants (5 atoms): 2 s on 4 vCPUs (Intel Xeon).", "phonopy, phonon dispersion from given force constants (5 atoms): 1 s on 4 vCPUs (Intel Xeon).", "Together these used 88 vCPU-minutes."]}}